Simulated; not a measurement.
{"formula": "Sr4Ag2Zn", "space_group": "R-3m", "property": "plasma frequency and Fermi velocity", "method": {"name": "r²SCAN", "program": "The DFT code and BoltzTraP2 26.3.1", "known_error": "In our tests on 28 metals, its plasma frequencies missed the measured ones by 13% in the median and were mostly too high, most of all in the magnets Fe and FeSn, at 1.7 and 2.6 times the measured."}, "notes": ["BoltzTraP2 interpolated the bands from 266 irreducible k-points. The sums over the Fermi surface are at 300 K, without spin–orbit coupling. The plasma frequency is Drude's, unscreened. All electrons are taken to have one mean free path λ, which isn't calculated. Correlations that make electrons heavier are left out."], "values": {"plasma_frequency_eV": 3.2, "rms_fermi_velocity_1e5_m_per_s": 4.05, "resistivity_times_mean_free_path_1e-16_ohm_m2": 21.1, "lowest_plasma_frequency_eV": 3.2, "highest_plasma_frequency_eV": 3.21, "resistivity_times_mean_free_path_along_best_axis_1e-16_ohm_m2": 20.7, "resistivity_times_mean_free_path_along_worst_axis_1e-16_ohm_m2": 21.3}, "structure": {"cell": {"a": 5.51, "c": 26.937}, "sites": [["Sr", "6c", 0, 0, 0.1239], ["Sr", "6c", 0, 0, 0.3737], ["Ag", "6c", 0, 0, 0.25], ["Zn", "3a", 0, 0, 0]], "relaxed_in": "r²SCAN", "starting_structure": "a calculated one from the Alexandria database"}, "ground_state": {"method": "r²SCAN", "program": "dft", "energy_above_hull_meV_per_atom": 68, "magnetic_order": "none"}, "notes_on_the_results": {"notes": ["The plasma frequency is 3.20 eV in the ab plane and 3.21 along c, with a root mean square of 3.20. On their own k-mesh, these sums have 0.81 states per eV and atom at the Fermi level.", "The resistivity times λ is 21.3 × 10⁻¹⁶ Ω m² in the ab plane and 20.7 along c, with a harmonic mean of 21.1."]}, "run_times": {"this_property": ["r²SCAN single point with band energies, 2 runs (7 atoms, 196 k-points): 13 s (bands at 42 k-points) and 18 s (bands at 98 k-points) on 4 vCPUs (AMD EPYC).", "r²SCAN single point with band energies, 3 runs (7 atoms, 196 k-points): from 14 s (bands at 320 k-points) to 15 s (bands at 266 k-points) on 16 vCPUs (AMD EPYC), summing to 44 s.", "BoltzTraP2, band interpolation and Boltzmann transport, 3 runs (7 atoms, 5 bands): from 2 s (42 irreducible k-points) to 3 s (266 irreducible k-points) on 4 vCPUs (Intel Xeon), summing to 8 s.", "Together these used 14 vCPU-minutes."]}}